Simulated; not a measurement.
{"formula": "TiGeO3", "space_group": "R-3", "property": "band gap under pressure", "method": {"name": "r²SCAN+U+rVV10 (U = 1.4 eV on Ti), from cells of slightly less and more volume with the shape and atoms relaxed, at 0 K", "program": "dft", "known_error": "In our tests of r²SCAN on nine mostly stiff crystals without moments, the gap's dE/d ln V was on average 1.0 eV from the measured one and its dE/dP 7 meV per GPa, though a soft crystal's error per GPa can be many times that."}, "notes": ["Its molecules, chains or layers are only weakly bound to one another, so the modulus, and any slope per GPa, is rough.", "The remaining notes are on the crystal's structure and ground state.", "In our tests on oxides, the gap in r²SCAN with a U missed measured ones by 0.5 eV on average, and was about as often too wide as too narrow."], "values": {"gap_slope_with_pressure_meV_per_GPa": -76.1, "gap_slope_with_log_volume_eV": 2.09, "least_direct_gap_slope_with_log_volume_eV": 1.79, "hydrostatic_bulk_modulus_GPa": 27.5}, "structure": {"cell": {"a": 4.975, "c": 19.351}, "sites": [["Ti", "6c", 0, 0, 0.1708], ["Ge", "6c", 0, 0, 0.3949], ["O", "18f", 0.0019, 0.34, 0.5547]], "relaxed_in": "r²SCAN+U+rVV10 (U = 1.4 eV on Ti)", "starting_structure": "a calculated one from the Materials Project"}, "ground_state": {"method": "r²SCAN+U+rVV10", "program": "dft", "energy_above_hull_meV_per_atom": 119, "band_gap_eV": 1.27, "magnetic_order": "none"}, "notes_on_the_results": {"notes": ["With 2% less and more volume (steps of 0.02 in ln V), and the shape and atoms relaxed, the pressure changes by +0.63 and −0.47 GPa, which is a bulk modulus of 27.5 GPa. Each 1% of volume changes a by 0.06% and c by 0.88%.", "The r²SCAN+U+rVV10 gap changes by −41 meV when squeezed and by +43 meV when stretched, so dE/d ln V is 2.09 eV and dE/dP is −76.1 meV per GPa.", "The least direct gap changes by −35 meV when squeezed and by +36 meV when stretched, so its dE/d ln V is 1.79 eV and its dE/dP is −65.0 meV per GPa."]}, "run_times": {"this_property": ["r²SCAN+U+rVV10 relaxation in a fixed cell, 5 runs (10 atoms, 320 k-points): from 8 s (1 step) to 14 s (5 steps) on 16 vCPUs (AMD EPYC), summing to 53 s.", "r²SCAN+U+rVV10 single point with band energies, 3 runs (10 atoms, 320 k-points, bands at 52 k-points): 6 to 8 s each on 16 vCPUs (AMD EPYC), summing to 22 s.", "Together these used 20 vCPU-minutes."]}}